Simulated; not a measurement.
{"formula": "ThTc2Si2", "space_group": "I4/mmm", "property": "electric field gradients and quadrupole couplings", "method": {"name": "r²SCAN", "program": "dft", "known_error": "In our tests on 74 crystals, 83 quadrupole couplings of various elements lay typically 10% from the measured ones, and within 25% four times in five, though small ones can be far off."}, "notes": ["The gradients are for atoms at rest. Vzz is the tensor's principal value of largest size. A coupling is the size of eQVzz/h, for the isotope's tabulated quadrupole moment Q (Stone, IAEA, INDC(NDS)-0833, 2021).", "Spin–orbit coupling is left out, which can move the gradients at and beside Th. In our tests it moved some heavy elements' by next to nothing, and Bi's in Bi₂Se₃ by over half.", "We haven't compared a gradient at Th with measurement, so the known error doesn't cover it."], "caution": "Some of these results are doubtful; see the notes after them.", "structure": {"cell": {"a": 4.28, "c": 9.713}, "sites": [["Th", "2a", 0, 0, 0], ["Tc", "4d", 0, 0.5, 0.25], ["Si", "4e", 0, 0, 0.3662]], "relaxed_in": "r²SCAN", "starting_structure": "a calculated one from the Materials Project"}, "values": {"sites": {"Th": {"Vzz_1e21_V_per_m2": -56.1, "asymmetry": 0.0, "isotope": "229Th", "quadrupole_coupling_size_MHz": 4222, "highest_NQR_line_MHz": 1267}, "Tc": {"Vzz_1e21_V_per_m2": 9.21, "asymmetry": 0.0, "Vzz_axis": "along c", "isotope": "99Tc", "quadrupole_coupling_size_MHz": 28.7, "highest_NQR_line_MHz": 4.79}, "Si": {"Vzz_1e21_V_per_m2": 2.67, "asymmetry": 0.0}}}, "ground_state": {"method": "r²SCAN", "program": "dft", "energy_above_hull_meV_per_atom": 0, "magnetic_order": "none"}, "notes_on_the_results": {"notes": ["By Löwdin's projections, Tc's d orbitals hold 6.38 electrons, and dxy + dx²−y² − (dxz + dyz)/2 − dz² is −0.19, with z along the axis of Vzz. These counts move charge from anions to cations, so they compare only between sites with like neighbours, and to about 0.03 electron. A positive imbalance makes Vzz more positive, but uneven p orbitals, which aren't counted, often outweigh it.", "At Th and Si, a coarser mesh of k-points may change the gradient by up to a quarter, or by 0.04 × 10²¹ V/m² where it is small."]}, "run_times": {"this_property": ["r²SCAN single point with electric field gradients, 2 runs (5 atoms): 15 s (2,025 k-points) and 25 s (4,500 k-points) on 4 vCPUs (AMD EPYC).", "r²SCAN single point (5 atoms, 972 k-points): 9 s on 4 vCPUs (AMD EPYC).", "Together these used 3.3 vCPU-minutes."]}}